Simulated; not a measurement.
{"formula": "Gd2O3", "space_group": "Ia-3", "property": "core-level shift in X-ray photoemission", "of": {"line": "O 1s", "reference": "IrO₂, in space group 136"}, "method": {"name": "r²SCAN without spin–orbit coupling, with a core electron taken out of one atom in a supercell of 40 atoms, and the valence electrons relaxed (ΔSCF). Our own script subtracts the reference crystal's result", "program": "VASP 6.6.1, with our DFT code and pydefect 0.10.1 for a charged supercell's images", "known_error": "Our only tests on magnets were ten lines of Fe, Co, Ni, NiO, Co₃Sn₂S₂, CuBi₂O₄ and VN (to which r²SCAN gives moments), of which divalent Cu's lay 1.5 eV below the measured one, and the others from 0.7 below to 0.4 above, while in ionic oxides without moments most lines were about 1 eV too high."}, "notes": ["The spins were started in the crystal's ferrimagnetic order. The reference, IrO₂, is calculated with no moments allowed, so any shift includes what the moments themselves do.", "Counted from the valence band's top, as the known error's measurements of such crystals are too, a shift tells as much of that top as of the atom's charge. Counted from the Fermi level, as most spectra are, the line would lie higher by up to that top's real distance from the conduction band. The top is r²SCAN's, whose error differs between kinds of state, so a small shift between two crystals with unlike tops may be the functional's.", "The f states of Gd are treated as ordinary bands, without spin–orbit coupling or a correction for their correlation. If they lie at the valence band's top, the energy, which is counted from there, is less sure than usual.", "A positive shift is a higher binding energy than the reference's. The initial-state part is from the level's depth in the ground state, and the screening part is positive where the hole is screened less well than in the reference. Satellites, vibrations and surfaces are left out.", "The level's depth is from the crystal's own cell, and the screening part from two runs of the supercell with the same settings, with the hole and without. There the hole's atom is a species of its own, and the others may have softer PAW files.", "The reference was calculated at its measured structure.", "The remaining notes are on the crystal's structure and ground state.", "The gap in r²SCAN is typically 20 to 30% too narrow, by our tests.", "r²SCAN can choose the wrong magnetic order, or give one to a crystal that really has none."], "caution": "The crystal's structure or ground state is in some doubt; see the notes after the results.", "structure": {"cell": {"a": 10.801}, "sites": [["Gd", "8a", 0, 0, 0], ["Gd", "24d", 0.2813, 0, 0.25], ["O", "48e", 0.0993, 0.1408, 0.6292]], "relaxed_in": "r²SCAN", "starting_structure": "a measured one from the Crystallography Open Database"}, "values": {"binding_energy_from_the_valence_band_top_eV": 527.49, "binding_energy_shift_eV": -2.51, "initial_state_part_eV": -3.92, "screening_part_eV": 1.41, "counted_from": "the valence band's top", "reference_counted_from": "the Fermi level"}, "ground_state": {"method": "r²SCAN", "program": "our DFT code", "energy_above_hull_meV_per_atom": 0, "magnetic_order": "ferrimagnetic", "kind_of_order_is_decided_in_this_method": false}, "notes_on_the_results": {"notes": ["The hole leaves the supercell charged. The screening part includes a correction of +0.54 eV for its periodic images, with the electrons' permittivity of 4.5 that our DFT code gives in PBEsol.", "The remaining notes are on the crystal's structure and ground state.", "The magnetic order is undecided, since the lowest states are too close to rank with confidence. Its opposed Gd moments are equal, as in an antiferromagnet, and it counts as ferrimagnetic only because no symmetry relates their sites."]}, "run_times": {"this_property": ["Our DFT code, PBEsol DFPT permittivity and Born charges with their ground state (40 atoms, 3×3×3 k-mesh, spin-polarised): 22 min on 16 vCPUs (AMD EPYC).", "pydefect, image-charge correction: 1 s on 4 vCPUs (AMD EPYC).", "Its runs, timed or not, include those on its reference."]}}